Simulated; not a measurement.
{"formula": "Sr2Pt3AgGa4", "space_group": "P-4m2", "property": "relaxed structure and formation energy", "method": {"name": "r²SCAN", "program": "our DFT code", "known_error": "On alloys and other crystals with few anions or none in our tests, it missed measured formation enthalpies by 0.05 eV per atom and volumes by 1.5% on average. Its competing phases and elements may have used any of our builds. Put on one zero, their energies agreed within 0.13 meV per atom in nine of ten, but about one magnetic run in fifty ended in another state."}, "notes": ["A learned potential took the relaxation's first steps, and DFT finished it. No distortion of lower symmetry was looked for, except any that an order of spins or orbitals brings, so the crystal may be unstable against one.", "The values with spin–orbit coupling rest on a further run, with no atom moved. All the others leave it out. In our tests on six compounds, our DFT code and VASP differed by 0.01 eV per atom on average in the coupling's effect on the formation energy.", "The hull is built from a list of measured and predicted phases of these elements, in the same method. Most of those were relaxed by a learned potential and then loosely by DFT, which in a few left the potential's cell as it was.", "In our tests the cohesive energies of 22 transition metals missed by 0.4 eV per atom on average, and a compound carries its elements' errors in proportion.", "The states at the Fermi level are averaged over about 0.1 eV.", "A label such as Pt1 counts that element's sites, in the structure's order.", "The formation energy is relative to fcc Sr (ferromagnetic in r²SCAN, unlike the real metal; the moments lower that metal by about 8 meV per Sr atom), fcc Pt, fcc Ag and α-Ga.", "Our list of phases has no other structure of this formula, so none was compared."], "values": {"formation_energy_eV_per_atom": -0.797, "energy_above_hull_meV_per_atom": 8, "cohesive_energy_eV_per_atom": 4.28, "band_gap_eV": 0.0, "states_at_fermi_level_per_eV_per_atom": 0.48, "unenhanced_sommerfeld_coefficient_mJ_per_K2_per_mol_of_atoms": 1.14, "density_g_per_cm3": 9.43, "volume_Å3_per_atom": 20.2, "magnetic_order": "none", "formation_energy_with_spin_orbit_eV_per_atom": -0.779, "band_gap_with_spin_orbit_eV": 0.0, "states_at_fermi_level_with_spin_orbit_per_eV_per_atom": 0.5, "dimensions_of_bonding": 3, "is_polar": false, "nearest_neighbours_Å": {"Pt–Ga": 2.51, "Ag–Ga": 2.58, "Sr–Ga": 3.37}, "neighbours": {"Sr": "8 Ga (4 at 3.37 and 4 at 3.39 Å), 6 Pt at 3.39 Å and 2 Ag at 3.39 Å", "Pt1": "4 Ga at 2.58 Å, 4 Ag at 3.15 Å and 4 Sr at 3.39 Å [distorted cuboctahedron]", "Pt2": "5 Ga (1 at 2.51 and 4 at 2.57 Å) and 4 Sr at 3.39 Å", "Ag": "4 Ga at 2.58 Å, 4 Pt at 3.15 Å and 4 Sr at 3.39 Å [distorted cuboctahedron]", "Ga1 and Ga2": "4 Pt at 2.57 Å, 4 Ga at 3.15 Å and 4 Sr at 3.37 Å", "Ga3": "3 Pt (1 at 2.51 and 2 at 2.58 Å), 2 Ag at 2.58 Å and 4 Sr at 3.39 Å"}, "lowest_mixture_of_other_formulas": [{"formula": "SrPt2Ga2", "space_group": "P4/nmm", "share_of_atoms": 0.4, "formation_energy_eV_per_atom": -0.935, "structure_is_from": "Alexandria"}, {"formula": "Sr2Pt3Ga5", "space_group": "Ibam", "share_of_atoms": 0.4, "formation_energy_eV_per_atom": -0.857, "structure_is_from": "Alexandria"}, {"formula": "SrAg5", "space_group": "P6/mmm", "share_of_atoms": 0.12, "formation_energy_eV_per_atom": -0.181, "structure_is_from": "the Materials Project"}, {"formula": "SrPtGa2", "space_group": "Cmcm", "share_of_atoms": 0.08, "formation_energy_eV_per_atom": -0.835, "structure_is_by_analogy": true}], "energy_above_that_mixture_meV_per_atom": 8}, "structure": {"cell": {"a": 4.459, "c": 10.161}, "sites": [["Sr", "2g", 0, 0.5, 0.2513], ["Pt", "1a", 0, 0, 0], ["Pt", "2g", 0, 0.5, 0.625], ["Ag", "1b", 0.5, 0.5, 0], ["Ga", "1c", 0.5, 0.5, 0.5], ["Ga", "1d", 0, 0, 0.5], ["Ga", "2g", 0, 0.5, 0.8719]], "relaxed_in": "r²SCAN", "before_relaxation": {"source": "a calculated one from the Alexandria database", "space_group": "P-4m2", "cell": {"a": 4.525, "c": 10.155}, "sites": [["Sr", "2g", 0, 0.5, 0.2501], ["Pt", "1a", 0, 0, 0], ["Pt", "2g", 0, 0.5, 0.6238], ["Ag", "1b", 0.5, 0.5, 0], ["Ga", "1c", 0.5, 0.5, 0.5], ["Ga", "1d", 0, 0, 0.5], ["Ga", "2g", 0, 0.5, 0.8724]]}}, "notes_on_the_results": {"notes": ["No lower state came from starting with parallel spins."]}, "run_times": {"relaxation_and_ground_state": ["The learned potential PET-MAD, first guess at the structure, which DFT may not use (10 atoms): 13 s on 4 vCPUs (AMD EPYC).", "Our DFT code, r²SCAN single point, 5 runs (10 atoms): from 9 s (75 k-points, spin-polarised) to 30 s (432 k-points) on 4 vCPUs (AMD EPYC), summing to 1.9 min.", "Our DFT code, r²SCAN relaxation, 2 runs (10 atoms, 5 steps): 10 s (196 k-points) and 19 s (432 k-points) on 16 vCPUs (AMD EPYC).", "Our DFT code, r²SCAN single point with band energies (10 atoms, 256 k-points, bands at 115 k-points): 17 s on 16 vCPUs (AMD EPYC).", "Our DFT code, r²SCAN single point with density of states (10 atoms, 147 k-points, 1,176-point k-mesh for the density of states): 14 s on 16 vCPUs (AMD EPYC).", "Our DFT code, r²SCAN+SOC single point with density of states (10 atoms, 147 k-points, 1,176-point k-mesh for the density of states): 42 s on 16 vCPUs (AMD EPYC).", "Together these used 35 vCPU-minutes."]}}